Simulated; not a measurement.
{"formula": "MgTa0.714Bi1.286O6", "space_group": "P4_2/mnm", "property": "random alloy", "of": {"alloy": "Mg(Ta1-xBix)2O6", "x": 0.643}, "method": {"name": "r²SCAN on a special quasirandom cell of 126 atoms, at 0 K and without the entropy of mixing; the gap is HSE06's without spin–orbit coupling, self-consistent on one k-point, plus what a dense mesh adds in the end members, and with degenerate band edges averaged", "program": "The DFT code, and icet 4.0 for the arrangement", "known_error": "In our tests on 150 semiconductors to which it gave 1 to 4 eV, HSE06 missed the measured gap by 0.3 eV on average, and was up to about 1 eV too narrow in ionic ones; in 15 alloys, mostly of tetrahedral semiconductors, its bowing was 0.2 eV off on average."}, "notes": ["The distances are means over each shared site's 6 nearest atoms."], "structure": {"cell": {"a": 4.808, "c": 9.539}, "sites": [["Mg", "2a", 0, 0, 0], [{"Ta": 0.357, "Bi": 0.643}, "4e", 0, 0, 0.3318], ["O", "4f", 0.3066, 0.3066, 0], ["O", "8j", 0.3038, 0.3038, 0.3304]], "relaxed_in": "r²SCAN", "starting_structure": "one between the relaxed MgTa2O6 and Bi2MgO6, both begun in the structure of MgTa2O6, which is a measured one from the Crystallography Open Database"}, "values": {"band_gap_eV": 1.96, "band_gap_with_spin_orbit_eV": 2.0, "gap_type": "direct", "valence_top_at": "Γ", "conduction_bottom_at": "Γ", "bowing_at_this_x_eV": 1.36, "end_members_gaps_in_this_structure_eV": {"MgTa2O6": 4.44, "Bi2MgO6": 1.04}, "mixing_energy_meV_per_atom": 14.3, "interaction_parameter_eV_per_shared_site": 0.281, "formation_energy_eV_per_atom": -1.997, "density_g_per_cm3": 7.81, "volume_Å3_per_atom": 12.25, "volume_above_vegards_law_percent": 0.1, "mean_nearest_neighbour_distances_Å": {"Ta–O": 2.0, "Bi–O": 2.1}}, "ground_state": {"method": "r²SCAN", "program": "dft", "energy_above_hull_meV_per_atom": 36}, "notes_on_the_results": {"notes": ["The gap with spin–orbit coupling is HSE06's, plus the 0.04 eV that the coupling adds to r²SCAN's gap in this cell.", "Among measured and predicted phases the hull is of Mg4Ta2O9 (P-3c1), BiO2 (C2/c), BiTaO4 (Pnna) and solid O2 (C2/m), and lies 22 meV per atom below the end members in this structure, from which the mixing energy is taken.", "The structure is the supercell's average, in MgTa2O6's symmetry, and the atoms lie up to 0.17 Å from its sites. A learned potential took the relaxation's first steps, and DFT finished it.", "The formation energy is relative to hcp Mg, rhombohedral Bi, bcc Ta and O₂ molecules."]}, "run_times": {"this_property": ["r²SCAN single point, 3 runs (18 atoms): from 4 s (36 k-points) to 16 s (192 k-points) on 4 vCPUs, summing to 28 s.", "r²SCAN relaxation (18 atoms, 75 k-points, 6 steps): 8 s on 4 vCPUs (Intel Xeon 6975P-C).", "r²SCAN single point with band energies, 3 runs (18 atoms, 75 k-points): from 7 s (bands at 10 k-points) to 11 s (bands at 59 k-points) on 4 vCPUs (Intel Xeon 6975P-C), summing to 25 s.", "r²SCAN+SOC single point with band energies (18 atoms, 36 k-points, bands at 12 k-points): 14 s on 4 vCPUs (AMD EPYC 9R45).", "The learned potential PET-MAD, first guess at the structure, which DFT may not use (18 atoms): 18 s on 4 vCPUs (Intel Xeon).", "r²SCAN single point, 7 runs (18 atoms): from 9 s (75 k-points, light settings) to 17 s (75 k-points, spin-polarised) on 4 vCPUs (Intel Xeon), summing to 99 s.", "r²SCAN relaxation, 2 runs: 11 s (18 atoms, 192 k-points, 5 steps) and 2.5 min (126 atoms, 2×2×2 k-mesh, 6 steps) on 16 vCPUs (Intel Xeon).", "r²SCAN relaxation, 2 runs (18 atoms): 14 s (64 k-points, 2 steps) and 16 s (36 k-points, 7 steps) on 4 vCPUs (Intel Xeon).", "r²SCAN single point with band energies, 2 runs: 14 s (18 atoms, 100 k-points, bands at 78 k-points) and 32 s (126 atoms, 1 k-point, bands at 3 k-points) on 16 vCPUs (Intel Xeon).", "r²SCAN single point with band energies, 3 runs (18 atoms): from 6 s (7 k-points, bands at 2 k-points) to 12 s (100 k-points, bands at 3 k-points) on 4 vCPUs (Intel Xeon), summing to 25 s.", "The learned potential PET-MAD, relaxations of the shaken end members, with the choice of their supercell (126 atoms): 99 s on 4 vCPUs (AMD EPYC).", "HSE06 single point with band energies, 4 runs (18 atoms, bands at 2 k-points): from 14 s (32 k-points) to 32 s (64 k-points) on 16 vCPUs (Intel Xeon), summing to 99 s.", "icet and the learned potential PET-MAD, search for a special quasirandom structure, and its relaxation to start DFT from (126 atoms): 68 s on 4 vCPUs (Intel Xeon).", "r²SCAN+SOC single point with band energies, 2 runs (18 atoms, 7 k-points, bands at 2 k-points): 16 to 20 s each on 4 vCPUs (Intel Xeon).", "r²SCAN+SOC single point with band energies (126 atoms, 1 k-point, bands at 1 k-point): 2.1 min on 16 vCPUs (Intel Xeon).", "HSE06 single point with unfolded bands (126 atoms, 1 k-point, bands at 2 k-points): 24 min on 16 vCPUs (Intel Xeon).", "Together these used 9.0 vCPU-hours.", "Of these, the runs added for a random alloy's supercell (methods run: r²SCAN, a learned potential, HSE06, r²SCAN+SOC) used 8.9 vCPU-hours.", "A calculation may also rest on runs that weren't added for it.", "Its runs, timed or not, include those on its pure end members."]}}